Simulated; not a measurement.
{"formula": "U2MnCo3Si4", "space_group": "P-4m2", "property": "relaxed structure and formation energy", "method": {"name": "r²SCAN", "program": "dft", "known_error": "On compounds of Pa to Cm in our tests, with or without rVV10, it missed over 50 measured formation enthalpies by 0.07 to 0.08 eV per atom and 147 volumes by 2.2% on average. Its competing phases and elements may have used any of our builds. Put on one zero, their energies agreed within 0.13 meV per atom in nine of ten, but about one magnetic run in fifty ended in another state."}, "notes": ["A learned potential took the relaxation's first steps, and DFT finished it. No distortion of lower symmetry was looked for, except any that an order of spins or orbitals brings, so the crystal may be unstable against one.", "The values with spin–orbit coupling rest on a further run, with no atom moved and the spins started along c. All the others leave it out. With Pa to Cm we haven't tested the coupling's effect on the formation energy against measurement, and it can differ much between functionals and between programs.", "The hull is built from a list of measured and predicted phases of these elements, in the same method. Most of those were relaxed by a learned potential and then loosely by DFT, which in a few left the potential's cell as it was.", "In our tests the cohesive energies of 22 transition metals missed by 0.4 eV per atom on average, and a compound carries its elements' errors in proportion.", "In our tests the cohesive energies of Th to Cm missed by up to 1 eV per atom.", "The states at the Fermi level are averaged over about 0.1 eV.", "A label such as Co1 counts that element's sites, in the structure's order.", "Our list of phases has no other structure of this formula, so none was compared.", "r²SCAN puts the magnetic metals Cr, Fe and Co too low in energy beside many of their compounds, so one that has been made can seem unstable, most of all where that element is among its competing phases. In our tests, the formation energies of CoSb, Co₂P, Zr₂Co, HfCo₂, FeGe, FeSi and Cr₃Si lay about 0.1 to 0.2 eV per atom above measured ones, but those of Pt's alloys with Cr or Fe (CrPt₃, FePt, FePt₃ and Fe₃Pt) lay about as far below.", "A partly filled 5f shell has several states in r²SCAN, and a calculation can end in one that is up to 0.1 eV per atom above the lowest, with another gap and another ranking of the magnetic orders. In our tests, r²SCAN's volumes for metals with moments on uranium ran from 4% too small to 7% too large.", "The moments on uranium are the spins alone, without the orbital moment, which opposes the spin and is usually as large or larger. The real moments on uranium, and their order, may be quite different, and in many such metals they vanish.", "Uranium has no stable isotope, so this crystal is radioactive.", "DFT can miss strong correlation in the 5f bands of uranium, so the real states at the Fermi level may be quite different.", "r²SCAN can give a metal moments that are too large, or that the real one lacks, and can choose the wrong order."], "caution": "Some of these results are doubtful; see the notes after them.", "structure": {"cell": {"a": 3.918, "c": 9.66}, "sites": [["U", "2g", 0, 0.5, 0.259], ["Mn", "1a", 0, 0, 0], ["Co", "1b", 0.5, 0.5, 0], ["Co", "2g", 0, 0.5, 0.6246], ["Si", "1c", 0.5, 0.5, 0.5], ["Si", "1d", 0, 0, 0.5], ["Si", "2g", 0, 0.5, 0.8601]], "relaxed_in": "r²SCAN", "before_relaxation": {"source": "a calculated one from the Alexandria database", "left_out_as_compressed": true, "compared_with": "the relaxed cell, which is over 3% larger"}}, "values": {"formation_energy_eV_per_atom": -0.506, "energy_above_hull_meV_per_atom": 77, "cohesive_energy_eV_per_atom": 5.21, "band_gap_eV": 0.0, "states_at_fermi_level_per_eV_per_atom": 0.6, "unenhanced_sommerfeld_coefficient_mJ_per_K2_per_mol_of_atoms": 1.42, "density_g_per_cm3": 9.18, "volume_Å3_per_atom": 14.83, "magnetic_order": "ferrimagnetic", "kind_of_order_is_decided_in_this_method": false, "net_moment_μB_per_formula_unit": 2.46, "formation_energy_with_spin_orbit_eV_per_atom": -0.529, "band_gap_with_spin_orbit_eV": 0.0, "states_at_fermi_level_with_spin_orbit_per_eV_per_atom": 0.7, "dimensions_of_bonding": 3, "is_polar": false, "nearest_neighbours_Å": {"Co–Si": 2.27, "Mn–Si": 2.38, "U–Co": 2.99}, "neighbours": {"U": "6 Co (4 at 2.99 and 2 at 3.18 Å), 8 Si (4 at 3.00 and 4 at 3.04 Å) and 2 Mn at 3.18 Å", "Mn": "4 Si at 2.38 Å, 4 Co at 2.77 Å and 4 U at 3.18 Å", "Co1": "4 Si at 2.38 Å, 4 Mn at 2.77 Å and 4 U at 3.18 Å", "Co2": "5 Si (1 at 2.27 and 4 at 2.30 Å) and 4 U at 2.99 Å", "Si1 and Si2": "4 Co at 2.30 Å, 4 Si at 2.77 Å and 4 U at 3.04 Å", "Si3": "3 Co (1 at 2.27 and 2 at 2.38 Å), 2 Mn at 2.38 Å and 4 U at 3.00 Å"}, "shortest_distances_of_other_pairs_Å": {"Co–Co": 3.67, "U–U": 3.92, "Mn–Mn": 3.92}, "lowest_mixture_of_other_formulas": [{"formula": "UCo2Si2", "space_group": "I4/mmm", "share_of_atoms": 0.75, "formation_energy_eV_per_atom": -0.619, "structure_is_from": "the Materials Project"}, {"formula": "UMn2Si2", "space_group": "I4/mmm", "share_of_atoms": 0.25, "formation_energy_eV_per_atom": -0.475, "structure_is_from": "the Materials Project"}], "energy_above_that_mixture_meV_per_atom": 77}, "notes_on_the_results": {"notes": ["The formation energy is relative to α-U, antiferromagnetic δ-Mn (lower in r²SCAN than its usual form), ferromagnetic fcc Co (lower in r²SCAN than its usual form) and diamond Si.", "The magnetic order is undecided, since most of the net moment is that of Mn spins, alone or in chains or layers, on which the other spins' couplings largely cancel, and no order was obtained that differs only in that these alternate.", "In its magnetic order, a distortion strains the crystal by up to 0.6% and shifts atoms by up to 0.02 Å, which is averaged out in the structure that is given."]}, "run_times": {"relaxation_and_ground_state": ["The learned potential PET-OMat, first guess at the structure, which DFT may not use (10 atoms): 11 s on 4 vCPUs (AMD EPYC).", "r²SCAN single point (10 atoms, 64 k-points, spin-polarised): 87 s on 4 vCPUs (Intel Xeon).", "r²SCAN single point (20 atoms, 128 k-points, spin-polarised, light settings): 28 s on 16 vCPUs (AMD EPYC).", "r²SCAN relaxation, 6 runs (spin-polarised): from 5.7 min (10 atoms, 256 k-points, 7 steps) to 9.8 min (10 atoms, 256 k-points, 6 steps) on 16 vCPUs (Intel Xeon), summing to 46 min.", "r²SCAN relaxation (10 atoms, 256 k-points, 9 steps): 6.2 min on 4 vCPUs (Intel Xeon).", "r²SCAN single point, 6 runs (10 atoms): from 19 s (256 k-points, light settings) to 97 s (588 k-points, spin-polarised) on 4 vCPUs (Intel Xeon), summing to 4.9 min.", "r²SCAN single point, 7 runs (spin-polarised): from 26 s to 85 s (both of those: 20 atoms, 128 k-points, light settings) on 16 vCPUs, summing to 6.2 min.", "r²SCAN single point with band energies (10 atoms, 648 k-points, bands at 282 k-points, spin-polarised): 47 s on 16 vCPUs (Intel Xeon).", "r²SCAN single point with density of states (10 atoms, 144 k-points, 1,152-point k-mesh for the density of states, spin-polarised): 29 s on 16 vCPUs (Intel Xeon).", "r²SCAN+SOC single point with density of states (10 atoms, 144 k-points, 1,152-point k-mesh for the density of states): 3.8 min on 16 vCPUs (Intel Xeon).", "Together these used 16 vCPU-hours."]}}